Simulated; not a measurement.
{"formula": "BN", "space_group": "F-43m", "property": "phonon spectrum", "method": {"name": "harmonic phonons by finite displacements in r²SCAN", "program": "The DFT code for the forces and phonopy 4.13 for the interpolation, with our own scripts for the force constants and sums", "known_error": "In our tests of r²SCAN on insulators without moments, the highest optical frequency at Γ, without any longitudinal shift, was typically 1.3% from the measured one (91 crystals) and the entropy at 298 K 1.2% (62), with nine in ten within about 6 and 4%, but one soft polar mode was 30% too low."}, "notes": ["The force constants are from frozen waves at 29 distinct wavevectors, on a superlattice that is at least 20 Å across.", "The LO–TO splitting is from Born charges and ε∞ found by perturbation theory with r²SCAN.", "The optical frequencies at Γ are without the shift of the longitudinal modes.", "The sums over the modes are given whether or not the crystal survives to each temperature, and leave out anharmonicity and thermal expansion.", "An instability between the calculated wavevectors could be missed, as could a weak one to a uniform strain.", "The Debye temperature is that of a Debye spectrum with the same mean frequency, and can lie far from the usual one, which rests on the sound waves.", "The dispersion's lines are in the reciprocal axes of the conventional cell, and run from Γ up to the wave that doubles the primitive cell. At ζ = 0 the longitudinal modes have their shift for that direction.", "The remaining notes are on the crystal's structure and ground state.", "The measured crystal that matches it was made under high pressure, and may be only metastable at normal pressure.", "A real form can lie above another if it is made at high pressure or temperature. DFT can also misrank two forms, as r²SCAN puts rutile above anatase, and hcp Co above bcc.", "The gap in r²SCAN is typically 20 to 30% too narrow, by our tests."], "values": {"has_imaginary_modes": false, "highest_frequency_cm-1": 1302, "optical_frequencies_at_gamma_cm-1": [1044, 1044, 1044], "highest_longitudinal_frequency_at_gamma_cm-1": 1302, "frequencies_at_zone_boundary_cm-1": {"L": [498, 498, 978, 979, 979, 1158], "X": [717, 717, 897, 897, 1026, 1170]}, "dispersion_cm-1": {"(ζ, 0, 0)": {"ζ = 0": [0, 0, 0, 1044, 1044, 1302], "ζ = 1/4": [259, 259, 348, 1030, 1030, 1297], "ζ = 1/2": [479, 479, 659, 992, 992, 1275], "ζ = 3/4": [642, 642, 902, 937, 937, 1225], "ζ = 1": [717, 717, 897, 897, 1026, 1170]}, "(ζ, ζ, 0)": {"ζ = 0": [0, 0, 0, 1044, 1044, 1302], "ζ = 1/4": [303, 374, 496, 1016, 1025, 1277], "ζ = 1/2": [543, 700, 794, 956, 1022, 1159], "ζ = 3/4": [679, 876, 890, 910, 981, 1088], "ζ = 1": [717, 717, 897, 897, 1026, 1170]}, "(ζ, ζ, ζ)": {"ζ = 0": [0, 0, 0, 1044, 1044, 1302], "ζ = 1/8": [199, 199, 337, 1033, 1033, 1293], "ζ = 1/4": [359, 359, 637, 1010, 1010, 1264], "ζ = 3/8": [462, 462, 868, 988, 988, 1208], "ζ = 1/2": [498, 498, 978, 979, 979, 1158]}}, "density_of_states": {"bin_width_cm-1": 100, "percent_of_modes": [0, 0, 1, 2, 5, 9, 10, 9, 10, 29, 12, 8, 5, 0]}, "mean_frequency_cm-1": 857, "mean_frequency_by_element_cm-1": {"B": 881, "N": 833}, "debye_temperature_of_the_mean_frequency_K": 1645, "widest_gap_cm-1": 0, "zero_point_energy_meV_per_atom": 159.4, "vibrational_free_energy_meV_per_atom": {"50 K": 159, "100 K": 159, "200 K": 159, "298 K": 157, "600 K": 133, "1000 K": 60}, "vibrational_entropy_J_per_K_mol_atoms": {"50 K": 0.0, "100 K": 0.1, "200 K": 1.1, "298 K": 3.2, "600 K": 12.3, "1000 K": 22.5}, "isochoric_heat_capacity_J_per_K_mol_atoms": {"50 K": 0.0, "100 K": 0.4, "200 K": 3.3, "298 K": 7.9, "600 K": 17.6, "1000 K": 21.9}, "isochoric_specific_heat_at_298_K_J_per_g_K": 0.634, "mean_on_site_force_constant_N_per_m": {"B": 529, "N": 616}, "rms_displacement_along_one_axis_at_298_K_Å": {"B": 0.048, "N": 0.044}, "rms_displacement_along_one_axis_at_0_K_Å": {"B": 0.044, "N": 0.04}}, "measured": ["The measured heat capacity is 7.98 J/(K·mol of atoms), at 300 K (quoted by Adachi, Properties of Semiconductor Alloys, 2009).", "The measured highest Raman-active phonon that isn't an LO mode is 1056 cm⁻¹, by Raman scattering, on a grain of about 200 μm (Chatzakis et al., arXiv:1812.11146, 2018).", "A measured heat capacity is at constant pressure, and so tends to lie above one at constant volume. It also includes any share of the spins and of the conduction electrons.", "A measured frequency includes anharmonicity, which a harmonic one leaves out, and a mode that the measurement doesn't see can lie higher.", "Measured: Debye temperature 1700 K (zincblende, derived from infrared spectrum, infrared spectroscopy).", "Measured: Debye temperature 1700 K (zincblende).", "Measured: heat capacity 16.28 J/(mol K) (cubic (zincblende), 300 K).", "Measured: heat capacity 16.03 J/(mol K) (c-BN (zincblende), 300 K).", "Measured: heat capacity 16.28 J/(mol K), or 8.14 J/(K·mol of atoms) (cubic (zincblende), 300 K).", "Measured: highest zone-centre phonon 1056 cm⁻¹ (zinc blende (cubic), Raman scattering).", "Measured: highest zone-centre phonon 1055 cm⁻¹ (zinc blende, UV Raman).", "Measured on BN (phase not stated): standard entropy 14.8 J/(mol K) (298 K).", "Measured on BN (phase not stated): standard entropy 7.4 J/(K·mol of atoms) (298 K).", "Measured: zone-centre LO phonon 1305 cm⁻¹ (cubic, polycrystal, Raman scattering).", "Measured: zone-centre LO phonon 1304 cm⁻¹ (cubic, polycrystal, 300 K, Raman)."], "structure": {"cell": {"a": 3.61}, "sites": [["B", "4a", 0, 0, 0], ["N", "4c", 0.25, 0.25, 0.25]], "relaxed_in": "r²SCAN", "starting_structure": "a measured one from the Crystallography Open Database"}, "ground_state": {"method": "r²SCAN", "program": "dft", "energy_above_hull_meV_per_atom": 59, "magnetic_order": "none"}, "notes_on_the_results": {"notes": ["The zone's boundary is listed only where a wave doubles the cell. The softest mode there has 57% of its kinetic energy on N and 43% on B, and moves the atoms mostly across the wavevector.", "The spectrum has no gap wider than 6 cm⁻¹.", "The remaining notes are on the crystal's structure and ground state.", "The crystal lies 59 meV per atom above another structure of this formula, a measured one (COD 9008997) in space group P6_3/mmc, whose strongest bonds, judged by their lengths, form layers."]}, "run_times": {"this_property": ["r²SCAN single point, 16 runs: from 2 s (2 atoms, 2,048 k-points) to 17 s (8 atoms, 512 k-points) on 4 vCPUs, summing to 2.9 min.", "r²SCAN single point, 69 runs (16 atoms, 256 k-points): 4 to 14 s each on 16 vCPUs, summing to 9.2 min.", "r²SCAN DFPT permittivity and Born charges with their ground state (2 atoms, 9×9×9 k-mesh, 10×10×10 k-mesh for the field's response in a reduced basis): 6 s on 4 vCPUs (Intel Xeon).", "phonopy, phonon spectrum and thermal properties from given force constants (2 atoms): 12 s on 4 vCPUs (AMD EPYC).", "phonopy, phonon density of states from given force constants (2 atoms): 10 s on 4 vCPUs (AMD EPYC).", "phonopy, phonon dispersion from given force constants (2 atoms): 10 s on 4 vCPUs (AMD EPYC).", "Together these used 2.7 vCPU-hours."]}}